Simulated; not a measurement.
{"formula": "Pd5AlI2", "space_group": "I4/mmm", "property": "one free layer's structure and bands, and the energy to peel it off the crystal", "method": {"name": "r²SCAN+rVV10", "program": "dft", "known_error": "In our tests its exfoliation energies lay within the wide scatter of measurements for three crystals and 35% under the one measurement for a fourth, and of gapless layers only graphene has been compared, whose work function it put 0.3 eV too low."}, "notes": ["The layer's values leave out spin–orbit coupling.", "The shortest contact between the crystal's layers is I–I.", "The layer was relaxed with about 14 Å of vacuum between its images, keeping its symmetry, and wasn't tested for distortions or unstable vibrations. Its cell is converged to about 0.3% by its stress, with any steps made between relaxations in fixed cells.", "The space group and the ground state are the bulk crystal's, as are the sizes of the errors in the later notes, though their warnings about the method hold for the layer too."], "structure": {"free_layer": {"layer_group_in_its_standard_setting": "p4/mmm", "cell": {"a": 4.039, "b": 4.039, "gamma": 90.0}, "columns": ["element", "x", "y", "height_Å"], "atoms": [["Pd", 0.0, 0.5, -1.732], ["Pd", 0.5, 0.0, -1.732], ["Pd", 0.0, 0.0, 0.0], ["Pd", 0.0, 0.5, 1.732], ["Pd", 0.5, 0.0, 1.732], ["Al", 0.5, 0.5, 0.0], ["I", 0.0, 0.0, -3.614], ["I", 0.0, 0.0, 3.614]], "relaxed_in": "r²SCAN+rVV10"}, "bulk_crystal": {"cell": {"a": 4.039, "c": 19.863}, "sites": [["Pd", "2a", 0, 0, 0], ["Pd", "8g", 0, 0.5, 0.0876], ["Al", "2b", 0, 0, 0.5], ["I", "4e", 0, 0, 0.1817]], "relaxed_in": "r²SCAN+rVV10", "starting_structure": "a measured one from the Crystallography Open Database"}}, "values": {"exfoliation_energy_meV_per_Å2": 24.6, "exfoliation_energy_meV_per_atom": 50, "layer_band_gap_eV": 0.0, "layer_states_at_fermi_level_per_eV_per_atom": 0.23, "layer_work_function_eV": 4.65, "layer_magnetic_order": "none", "layer_thickness_between_outermost_nuclei_Å": 7.23, "layer_strain_when_freed_percent": 0.0, "layer_spacing_in_the_crystal_Å": 9.93, "shortest_contact_between_layers_Å": 3.94}, "ground_state": {"method": "r²SCAN+rVV10", "program": "dft", "energy_above_hull_meV_per_atom": 6, "magnetic_order": "none"}, "run_times": {"this_property": ["r²SCAN+rVV10 single point, 4 runs (8 atoms): from 13 s (196 k-points, spin-polarised, cell with vacuum) to 39 s (1,372 k-points) on 16 vCPUs (AMD EPYC), summing to 91 s.", "r²SCAN+rVV10 single point, 2 runs (8 atoms, 196 k-points, cell with vacuum): 22 to 23 s each on 4 vCPUs (AMD EPYC).", "r²SCAN+rVV10 relaxation in a fixed cell, 2 runs (8 atoms, 196 k-points, cell with vacuum, 4 steps): 12 to 14 s each on 16 vCPUs (AMD EPYC).", "r²SCAN+rVV10 single point with band energies (8 atoms, 196 k-points, bands at 77 k-points, cell with vacuum): 15 s on 16 vCPUs (AMD EPYC).", "Together these used 38 vCPU-minutes."]}}